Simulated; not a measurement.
{"formula": "K3Ca2SbO6", "space_group": "C2/m", "property": "orbital make-up of the electronic states", "method": {"name": "r²SCAN, with Löwdin's projections of the states", "program": "our DFT code", "known_error": "In our tests on 61 crystals, our DFT code and VASP agreed within 0.05 eV on a centre and 1 point on a share nine times in ten, but another choice of orbitals often changes a share by 10 to 60% of itself, and typically moves a centre by 0.1 eV, or by 0.3 for an early metal's d and 0.7 for a metal's p."}, "notes": ["Our DFT code projects the states on free atoms' orbitals, made orthogonal by Löwdin's method, and our own script averages over energy, so counts and shares are approximate.", "A shell's centre is the mean energy of the middle 80% of its filled states, over all its element's atoms, and its marks are the means around their 10% and 90% points. Its count includes its share of the bonds, so a formally empty shell has one too.", "What a shell has below the lowest energy that is counted, as in the 2s bands of N, O and F, is left out, so its count can be short.", "Energies are from the valence-band top, and states are counted down to −12 eV, or −17 for K 3p and Sb 5s. A shell may have gaps between its marks, so its centre is a mean and needn't be a level. Weight in a distant band can pull a mark far out, and the centre too.", "The shares of the highest filled and the lowest empty state are means over any states that are degenerate with them. Those within 0.3 eV can differ, since a flatter band nearby can outweigh that state.", "The empty d shell of Ca is projected on for the shares, and not for the counts.", "The d shell of Ca is wide enough to take in part of the neighbours' states, so its weight in the filled states can be too high.", "These states are calculated without spin–orbit coupling, which would split Sb 5p.", "The remaining notes are on the crystal's structure and ground state.", "The gap in r²SCAN is typically 20 to 30% too narrow, by our tests."], "caution": "Some of these results are doubtful; see the notes after them.", "structure": {"cell": {"a": 5.857, "b": 10.13, "c": 6.421, "beta": 107.82}, "sites": [["K", "2a", 0, 0, 0], ["K", "4g", 0, 0.3291, 0], ["Ca", "4h", 0, 0.1664, 0.5], ["Sb", "2d", 0, 0.5, 0.5], ["O", "4i", 0.2728, 0, 0.6854], ["O", "8j", 0.207, 0.3548, 0.6846]], "relaxed_in": "r²SCAN", "starting_structure": "a calculated one from the Alexandria database"}, "values": {"filled_shells": {"K 3p": {"electrons_per_atom": 6.0, "centre_eV": -12.3, "lower_mark_eV": -12.8, "upper_mark_eV": -12.0}, "Sb 5s": {"electrons_per_atom": 0.8, "centre_eV": -6.73, "lower_mark_eV": -7.0, "upper_mark_eV": -6.7}, "Sb 5p": {"electrons_per_atom": 1.1, "centre_eV": -3.4, "lower_mark_eV": -3.5, "upper_mark_eV": -3.3}, "O 2p": {"electrons_per_atom": 5.2, "centre_eV": -1.18, "lower_mark_eV": -3.5, "upper_mark_eV": -0.3}}, "shares_within_0.3_eV_of_the_valence_band_top_percent": {"O 2p": 95, "Ca 3d": 2, "the rest": 3}, "shares_within_0.3_eV_of_the_conduction_band_bottom_percent": {"O 2p": 16, "Sb 5s": 13, "Ca 3d": 8, "the rest": 64}, "shares_of_the_highest_filled_state_percent": {"O 2p": 97, "the rest": 3}, "shares_of_the_lowest_empty_state_percent": {"O 2p": 13, "Sb 5s": 11, "Ca 3d": 7, "the rest": 68}}, "ground_state": {"method": "r²SCAN", "program": "our DFT code", "energy_above_hull_meV_per_atom": 0, "magnetic_order": "none"}, "notes_on_the_results": {"notes": ["The highest energy at which K 3p holds most of the states is −11.94 eV, and the next band begins 5.10 eV above that.", "The rest of the states lies in shells that aren't named, such as most elements' outer s, or in no orbital, as between the atoms. At the conduction-band bottom it is so large that the named shells are a poor description. Most metals' empty p shells aren't projected on, so their neighbours' counts and shares take in part of that weight."]}, "run_times": {"this_property": ["Our DFT code, r²SCAN single point with density of states, 2 runs (12 atoms, 100 k-points, 1,296-point k-mesh for the density of states): 28 s each on 16 vCPUs (Intel Xeon).", "Of these, the runs added for the analysis of the shells (methods run: r²SCAN) used 7.5 vCPU-minutes.", "Of these, the runs added for the analysis of the band edges (methods run: r²SCAN) used 7.5 vCPU-minutes.", "A calculation may also rest on runs that weren't added for it."]}}